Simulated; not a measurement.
{"what": "Modifying a surface, as before an etch: O replaced by 2 Br, on a rearranged form of bare monoclinic HfO₂(001)", "coverage": "1 exchange in the cell, which is 0.9 per nm², or 1/4 for each (1×1) cell of the unreconstructed face", "series": "The coverage changes, through 1, 3 and 6 in the cell.", "method": "Plane-wave PAW DFT in our DFT code, with a smooth cutoff centred on 570 eV, a Γ-centred 2×2 mesh, a dipole correction, and Gaussian smearing of 0.02 eV, extrapolated to zero. Slabs and gases were relaxed in r²SCAN+rVV10. RPBE, rev-vdW-DF2 and HSE06 are single points on the r²SCAN+rVV10 structures and lattice, and of those only rev-vdW-DF2 has dispersion. The cell keeps the untreated lattice, so a modified layer can be strained. Energies have no zero-point, thermal or spin–orbit terms, and none is a barrier. Each slab's energy had a search for lower electronic states, spin-polarised ones included (a lighter one in HSE06). Each gas is the lowest of a few shapes, in each functional's own lowest spin, which needn't be the measured ground state.", "starting_surface": "Hf₃₂O₆₄, over 105.5 Å². The slab was cut from the bulk crystal, with 4 trilayers, of which the lowest is held. Its back is bare and relaxed. All that, and any count in its name, describes the surface as it was first made. A further search with nothing added, on learned potentials and then in DFT, found a rearranged form, which is the start here. Its energy against the first, in eV a cell, is -0.35 in r²SCAN+rVV10, -0.07 in RPBE and -0.15 in rev-vdW-DF2. Back bonds broken: 2 Hf–O. New ones: 2 Hf–O. A real surface needn't have this form.", "search": "Basin hopping with short anneals, on the learned potentials PET-MAD-XS and PET-MAD-S (1.6), which have no spin, tried 4,937 structures, with the added atoms on the surface, in its bonds and beneath it. The lowest from a search that began on the surface as it was first made was a start and a candidate too. The lowest structures on like materials and with other added elements were also tried here, first on a learned potential. The surface's own atoms could move, but none was added or lost beyond the exchange, which fixes only the net composition. A structure didn't count if a molecule had come off, if two like added atoms had bonded, if one lay among the held atoms, or if it stood over 6 Å above the starting top. DFT calculated 17 of them and relaxed 9, with PET-MAD-S choosing the optimiser's steps. The lowest in this cell needn't be the real surface's form, nor one that it can reach.", "known_errors": "This surface's values haven't been checked against measurements. On elemental metals, r²SCAN+rVV10 overbound 14 measured adatoms by a mean 12% of their bonds (0.41 eV), and RPBE erred by 5%. Against nine measured enthalpies of reactions among main-group gases, the bare electronic energies were off by a mean 2% (0.16 eV) in r²SCAN+rVV10, 8% in RPBE, 5% in rev-vdW-DF2 and 2% in HSE06. Against four of tungsten's fluorides, which also lack spin–orbit coupling, r²SCAN+rVV10 overbound by a mean 7% (0.9 eV). Removal energies haven't been checked against measurements, and aren't etch rates. They can jump by several eV between coverages, with how well the hole heals. Of about 1,600 whose remaining atoms another calculation also reached, a fifth were over 10% lower with the rest in its lowest known form. RPBE's removal energies can be far below the others'. In one test each on Si, TiN and HfO₂, relaxing the slabs in RPBE at its own volume raised them by 1, 5 and 19% (up to 0.65 eV), which closed under a fifth of that difference. A second search, twice as hard and from another seed, ended over 0.05 eV a cell above or below the first in 3 of 78 plain overlayers, and in 33 of 76 rebuilt layers. Those 33 differed by a median 3% of the mean reaction energy (0.04 eV), and four by over 10%. On the same structures and one k-point, VASP differed from our DFT code by a mean 0.7% in both 173 reaction energies (0.01 eV) and 100 removal energies (0.03 eV).", "lowest_structure_in_r²SCAN+rVV10": "The added atoms lie on the surface, and break none of its back bonds.", "reaction_energies_eV (negative is downhill)": [{"reaction": "O(surface) + 2 HBr(g) → 2 Br(surface) + H₂O(g)", "mean_from_the_starting_surface": {"r²SCAN+rVV10": -3.11, "RPBE": -2.03, "rev-vdW-DF2": -2.74, "HSE06": -2.63}, "methods_on_its_sign": "they agree"}, {"reaction": "O(surface) + Br₂(g) → 2 Br(surface) + 1/2 O₂(g)", "mean_from_the_starting_surface": {"r²SCAN+rVV10": -1.67, "RPBE": -0.62, "rev-vdW-DF2": -1.2, "HSE06": -1.1}, "methods_on_its_sign": "they agree"}], "the_modified_layer": {"about": "All in r²SCAN+rVV10, as means over each group. For the surface's own atoms, two numbers are the values before and after the modification. Bonds are judged by distance. A back bond joins two of the starting surface's atoms, other than H and terminal groups, and counts as broken once it's 25% longer or another atom has gone into it. ICOHP (more negative for a stronger covalent bond, and not a bond energy) and the bond order ICOBI come from our DFT code's own, still provisional projection, and compare only between bonds of the same elements. Bader's charges are left out where their basins are in doubt. Löwdin's depend on the projection, and show only trends.", "added_atoms": [{"atoms": "1 Br, bonded to 2 Hf", "height_over_those_Å": 1.44, "Bader_charge_e": -0.67, "Löwdin_charge_e": -0.24, "Br–Hf": {"length_Å": 2.756, "range_Å": [2.71, 2.8], "ICOHP_eV": -3.15, "ICOBI": 0.5}}, {"atoms": "1 Br, bonded to 1 Hf", "height_over_those_Å": 1.88, "Bader_charge_e": -0.63, "Löwdin_charge_e": -0.28, "Br–Hf": {"length_Å": 2.538, "ICOHP_eV": -5.01, "ICOBI": 0.88}}], "lowest_and_highest_added_atom_over_the_starting_top_Å": [0.34, 0.97], "mean_distance_to_the_nearest_like_added_atom_Å": {"Br": 3.78}, "the_surface's_atoms": [{"atoms": "3 Hf, bonded to 1 Br of the added atoms", "rise_Å": 0.02, "Bader_charge_e": [2.66, 2.62], "change_of_Löwdin_charge_e": -0.11, "back_bonds_an_atom": {"before": 5.3, "kept": 4.7, "lost_in_the_exchange": 0.7}, "kept_back_bonds": {"to": "O", "length_Å": [2.088, 2.074], "ICOHP_eV": [-5.12, -5.29], "ICOBI": [0.647, 0.67]}}], "broken_back_bonds_in_the_cell": 0}, "levels_eV": {"about": "The edges are the highest filled and lowest empty levels on the mesh, from the vacuum over the top face. The whole slab's are often states of its untreated back, so the upper half's take only levels with a third or more of their weight above about the starting slab's middle, and can jump by 1 eV or more as a level crosses that share. They are a thin slab's, which may be surface states, and aren't the bulk's ionisation energy or electron affinity.", "edges": {"r²SCAN+rVV10": {"before": {"whole_slab": [-7.71, -3.46], "upper_half": [-8.09, -3.24]}, "after": {"whole_slab": [-7.75, -3.77], "upper_half": [-7.75, -3.44]}}, "HSE06": {"before": {"whole_slab": [-8.45, -3.1], "upper_half": [-8.83, -2.92]}, "after": {"whole_slab": [-8.29, -3.43], "upper_half": [-8.29, -3.05]}}}, "rise_of_the_vacuum_level_over_the_held_atoms'_potential": {"r²SCAN+rVV10": 0.32, "RPBE": 0.32, "rev-vdW-DF2": 0.27, "HSE06": 0.33}}, "other_structures": {"others_that_r²SCAN+rVV10_relaxed_to_within_0.01_to_0.2_eV_a_cell": 1}, "structure": {"about": "Relaxed in r²SCAN+rVV10, in Cartesian Å, and without its 56 deepest atoms.", "cell": [[10.179, 0.0, 0.0], [0.0, 10.368, 0.0], [0.0, 0.0, 29.0]], "added": ["Br 4.28 4.05 13.00", "Br 0.56 4.21 12.37"], "others": ["O 7.74 7.06 12.00", "O 2.55 6.95 11.98", "O 7.95 1.28 11.92", "O 2.76 1.22 11.90", "O 7.29 4.23 11.89", "O 5.46 9.37 11.78", "O 0.35 9.35 11.76", "Hf 8.58 5.52 11.15", "Hf 3.65 5.64 11.12", "Hf 4.10 0.17 10.96", "Hf 9.17 0.15 10.94", "Hf 6.57 8.07 10.82", "Hf 1.42 8.05 10.78", "Hf 7.06 2.67 10.77", "Hf 1.89 2.53 10.71", "O 5.09 6.75 10.39", "O 5.29 1.65 10.37", "O 10.14 6.74 10.33", "O 0.24 1.52 10.25", "O 3.22 3.96 9.91", "O 3.07 9.12 9.85", "O 8.16 9.10 9.84", "O 8.46 3.89 9.65", "O 7.75 6.44 9.40", "O 2.72 6.48 9.35", "O 2.92 1.31 9.30", "O 8.01 1.28 9.29", "O 5.97 3.69 9.08", "O 5.77 8.90 8.97", "O 0.93 3.55 8.96", "O 0.69 8.87 8.94", "Hf 9.36 7.51 8.51", "Hf 4.46 2.48 8.51", "Hf 4.28 7.55 8.47", "Hf 9.49 2.45 8.42", "Hf 2.05 4.95 8.11", "Hf 7.15 10.15 8.10", "Hf 2.05 10.14 8.09", "Hf 7.18 4.93 8.08"]}, "run_times": ["r²SCAN+rVV10 relaxation of the starting surface in our DFT code, with other functionals' single points, 2 runs (96 atoms): 621 to 896 s each on 16 vCPUs (AMD EPYC).", "r²SCAN+rVV10 relaxations of a gas in our DFT code, with other functionals' single points, 4 runs (2 to 3 atoms): 143 to 800 s each on 8 vCPUs (AMD EPYC).", "r²SCAN+rVV10 relaxations with the treatment undone, in our DFT code (96 atoms): 288 s on 16 vCPUs (Intel Xeon 6975P-C).", "HSE06 single points in our DFT code, from r²SCAN+rVV10's states, 2 runs (96 to 97 atoms): 2,019 to 2,858 s each on 32 vCPUs (AMD EPYC 9755, Intel Xeon).", "basin hopping on the learned potentials PET-MAD-XS and PET-MAD-S (1.6), 2 runs (97 atoms): 798 to 1,080 s each on 16 vCPUs (Intel Xeon).", "r²SCAN+rVV10 relaxations of a coverage's candidates in our DFT code, with other functionals' single points (97 atoms): 2,178 s on 16 vCPUs (AMD EPYC).", "relaxations with a learned potential, and not DFT, 2 runs (97 atoms): 1 s each on one shared H100.", "a look for atoms to remove, on the learned potential PET-MAD-S (1.6): 1 s on 16 vCPUs (AMD EPYC)."]}